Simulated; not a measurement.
{"formula": "ZnTa2N4", "space_group": "Fd-3m", "property": "large polarons", "method": {"name": "r²SCAN, by Fröhlich's model and Feynman's solution of it, from the band masses, the Born charges and the vibrations at Γ", "program": "dft", "known_error": "In our tests on six simple semiconductors and halides, the electrons' coupling lay within 20% of the value that follows from measurements in five (listed by Devreese, arXiv:cond-mat/0004497) and was half of it in CuCl (whose measured phonon we took from memory), and holes, edges of d or f bands and compounds of Pb, Bi or Po weren't tested."}, "notes": ["Spin–orbit coupling is left out. Where an edge is made of the levels of Ta, other than s levels, it can change that carrier's mass severalfold, and the other values change with the mass.", "Masses are in electron masses, at the polar phonons' energy from each band edge, and α is the Fröhlich coupling. The model leaves out short-range forces, which can trap a carrier whatever its α."], "caution": "Some of these results are doubtful; see the notes after them.", "structure": {"origin_choice": 2, "cell": {"a": 8.728}, "sites": [["Zn", "8a", 0.125, 0.125, 0.125], ["Ta", "16d", 0.5, 0.5, 0.5], ["N", "32e", 0.2609, 0.2609, 0.2609]], "relaxed_in": "r²SCAN", "starting_structure": "a calculated one from the Alexandria database"}, "values": {"electron_frohlich_coupling": null, "electron_polaron_binding_meV": null, "electron_polaron_mass_m_e": null, "hole_frohlich_coupling": null, "hole_polaron_binding_meV": null, "hole_polaron_mass_m_e": null, "mean_longitudinal_polar_phonon_meV": null}, "ground_state": {"method": "r²SCAN", "program": "dft", "energy_above_hull_meV_per_atom": 30, "magnetic_order": "none"}, "notes_on_the_results": {"notes": ["A vibration at Γ is imaginary, at 151i cm⁻¹, so the crystal would distort. That vibration's kinetic energy is 54% N and 44% Ta.", "ε∞ is 11.04. What follows is for the undistorted crystal, and leaves out any vibration that stays imaginary with the long wave's own field. By the others, 1/ε∞ − 1/ε₀, as a mean over directions, is 0.102, which is over 1/ε∞, as it can be only in an unstable crystal. The longitudinal polar modes that screen most lie between 33 and 78 meV. Of all this, only ε∞ counts as a value.", "Electrons, at Γ: the conductivity mass is 0.23, and α uses ⟨√m⟩² = 0.23, over 2 bands. Summed over the polar modes, α is 0.75, and with a mean phonon of 61 meV the length √(ħ/2mω) is 16.3 Å. The polaron is bound by 46.7 meV, and its mass is 0.27. None of these numbers for the electrons counts as a value, since the crystal would distort.", "Holes, at Γ: the conductivity mass is 0.51, and α uses ⟨√m⟩² = 0.44, over 3 bands. Summed over the polar modes, α is 1.04, and with a mean phonon of 61 meV the length √(ħ/2mω) is 11.9 Å. The polaron is bound by 64.4 meV, and its mass is 0.61. By direction and band, the masses run from about 0.19 to 0.63 or more, so one mass stands for them only roughly. None of these numbers for the holes counts as a value, since the crystal would distort.", "With so narrow a calculated gap, ε∞ and a light band's mass can be far off, and the polarons' values with them.", "The remaining notes are on the crystal's structure and ground state.", "At its size, the gap in r²SCAN is typically 20 to 40% too narrow, by our tests, and can be under half the real one."]}, "run_times": {"this_property": ["r²SCAN DFPT Γ-point phonons, permittivity and Born charges with their ground state (14 atoms, 6×6×6 k-mesh, 9×9×9 k-mesh for the density and further k-points of its own for the field's response): 59 s on 16 vCPUs (AMD EPYC).", "r²SCAN single point with band energies (14 atoms, 5×5×5 k-mesh, bands at 49 k-points): 9 s on 4 vCPUs (AMD EPYC).", "Together these used 16 vCPU-minutes."]}}